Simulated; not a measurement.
{"formula": "C10H8MnO6", "space_group": "C2/c", "property": "magnetic ordering temperature, exchange couplings and magnons", "method": {"name": "r²SCAN+rVV10 fit to collinear orders' energies, with a classical Monte Carlo", "program": "The DFT code and UppASD 6.0.2", "known_error": "On insulators in our tests, it came within a quarter of the measured ordering temperature for 8 of 17, and was mostly too high."}, "notes": ["The couplings are from the energies of collinear orders, with the relaxed crystal held. 11 runs were made, in cells of up to 100 atoms. The k-meshes have 12 to 24 points.", "The magnons are from linear spin-wave theory without anisotropy.", "The Curie–Weiss temperature is much rougher than an ordering temperature, and can have the wrong sign where couplings compete.", "A coupling's neighbours are the number of such pairs that an atom of its first site has, on average.", "With the same couplings, quantum spins S would have mean-field and Curie–Weiss temperatures (S + 1)/S times as large as these classical ones.", "For Cr, Mn, Fe and Ni, r²SCAN's couplings are about 1.2 to 2.2 times too strong (judging by Alaei et al., arXiv:2504.15764). Classical spins order too low, which partly hides that in the temperature.", "The remaining notes are on the crystal's structure and ground state.", "Without a U, the gap in r²SCAN+rVV10 of a compound with moments on an open d shell can be several times too narrow.", "r²SCAN+rVV10 can choose the wrong magnetic order, or give one to a crystal that really has none."], "caution": "Some of these results are doubtful; see the notes after them.", "values": {"neel_temperature_K": 14, "mean_field_temperature_K": 36, "curie_weiss_temperature_K": -36, "model_keeps_the_order": true, "magnon_bandwidth_meV": 3.8, "fastest_magnon_speed_km_per_s": 2.0, "slowest_magnon_speed_km_per_s": 0.69, "mean_spins_with_what_they_induce_μB": {"Mn": 5.0}, "chief_couplings": [{"pair": "Mn–Mn", "distance_Å": 3.91, "neighbours": 2, "spins": "opposed", "J_meV": -4.28}, {"pair": "Mn–Mn", "distance_Å": 8.99, "neighbours": 2, "spins": "opposed", "J_meV": -0.42}]}, "structure": {"cell": {"a": 16.601, "b": 8.506, "c": 7.215, "beta": 98.23}, "sites": [["Mn", "4e", 0, 0.0892, 0.25], ["H", "8f", 0.0469, 0.3945, 0.0245], ["H", "8f", 0.1336, 0.5066, 0.1258], ["H", "8f", 0.1465, 0.3256, 0.006], ["H", "8f", 0.2453, 0.1019, 0.7907], ["C", "8f", 0.1011, 0.1282, 0.6085], ["C", "8f", 0.1092, 0.3889, 0.0947], ["C", "8f", 0.1759, 0.1952, 0.5478], ["C", "8f", 0.1767, 0.2787, 0.3794], ["C", "8f", 0.2492, 0.168, 0.6644], ["O", "8f", 0.0313, 0.1619, 0.5206], ["O", "8f", 0.1051, 0.3041, 0.2648], ["O", "8f", 0.1093, 0.0363, 0.747]], "relaxed_in": "r²SCAN+rVV10", "starting_structure": "a measured one from the Crystallography Open Database"}, "ground_state": {"method": "r²SCAN+rVV10", "program": "dft", "energy_above_hull_meV_per_atom": 239, "magnetic_order": "antiferromagnetic"}, "notes_on_the_results": {"notes": ["They are fitted to E = −Σ J e·e over pairs of unit vectors, so a positive J favours parallel spins. There are 4 couplings, out to 9.0 Å, which take in those of longer bonds. Of the couplings, 2 are too small to tell from none, and taken as none. The fit misses the energies by 0.17 meV per spin, where those energies span 9.5 meV per spin. So large a misfit could hide weak couplings that matter, so the results are rough.", "All of one atom's couplings add up to: Mn +9.39 meV. In such a sum each counts as positive where it favours this order. In the model, parallel spins lie 9.4 meV per spin above this order, with the structure held.", "In the model this order is stable against every small turn, so no spiral, canting or other order lies lower."]}, "run_times": {"this_property": ["r²SCAN+rVV10 single point, 11 runs (spin-polarised): from 15 s (50 atoms, 24 k-points) to 49 s (100 atoms, 12 k-points) on 16 vCPUs (AMD EPYC), summing to 4.2 min.", "UppASD, classical Heisenberg Monte Carlo temperature scan with the model's ground state and spin waves (2 spins and 4 couplings per cell, supercells of some thousands of spins): 21 s on 16 vCPUs (AMD EPYC).", "Together these used 73 vCPU-minutes."]}}